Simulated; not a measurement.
{"formula": "VBr3", "space_group": "P-1", "property": "lattice thermal conductivity", "of": {"temperature_K": 300}, "method": {"name": "the phonons' Boltzmann equation with three-phonon, four-phonon and isotope scattering but none by spins, and wave-like tunnelling between branches, on forces from r²SCAN+U+rVV10", "program": "The DFT code, phono3py 4.13 and FourPhonon 1.3, with our own scripts for the force constants", "known_error": "In our test of r²SCAN+rVV10 near 300 K on 14 crystals of layers or chains, and none of molecules, it was typically a factor of 1.4 from the measured value, and mostly too high. None of those was a metal or a magnet, or held hydrogen."}, "notes": ["The conductivity is a mean over directions, for the perfect lattice as it is at 0 K, whether or not that survives to this temperature.", "The force constants were fitted to the forces in 178 randomly displaced supercells, with Born charges found by perturbation theory with PBEsol+U, on the crystal as relaxed in that, with a U of 2.4 eV on V.", "Across weak bonds the value is the least sure: in three layered crystals, other random supercells moved it by 11 to 24%, and the ratio of the best direction to the worst by up to 37%.", "The forces are those of the ferromagnetic state that was calculated, at 0 K. Heat that the spins carry is left out, and so is their scattering of phonons. That scattering would lower the lattice's part, above all where the spins are disordered. In our test at 300 K, MnF₂, MnO and MnTe, and NiO and Fe₂O₃ with a U, came out at 0.7 to 1.4 times their measured conductivities, but Cr₂O₃ at 3.4 times.", "The strongest bonds set the cubic forces' share, which says little of a loosely held atom.", "The carriers' medians are weighted by the heat that each mode carries, and that of the free path needn't be the product of the other two. These medians follow whichever modes still carry the heat, so more scattering can raise them.", "The carriers' speed along a direction is only its part that way, and the figures that name no direction are of the mean.", "Branches are counted from the lowest at each wavevector.", "The phonons' mesh has 1,331 wavevectors, and a listed mode's share of the heat is that of all its equivalent wavevectors together. The modes nearest Γ also stand for the longer waves that the mesh misses, so their shares, and those of the lowest frequencies, depend on the mesh.", "Tunnelling between branches is in the conductivity, and is left out of the shares of the heat and of the medians.", "An element's sites are numbered in the order in which the structure lists them.", "The heat capacity and the diffusivity too are the vibrations' alone.", "Wavevectors q are in the reciprocal axes of the conventional cell.", "The remaining notes are on the crystal's structure and ground state.", "In our tests on five chlorides and bromides, the gap in r²SCAN with a U was up to 1.5 eV too narrow.", "r²SCAN+U+rVV10 can choose the wrong magnetic order, or give one to a crystal that really has none.", "With a U, an order of the d orbitals can distort a crystal far more than it really does."], "caution": "Some of these results are doubtful; see the notes after them.", "values": {"conductivity_W_per_m_K": 2.1, "conductivity_by_axis_W_per_m_K": {"a": 3.0, "b": 2.8, "c": 1.2}, "principal_conductivities_W_per_m_K": [0.57, 2.8, 3.0], "isotopically_pure_conductivity_W_per_m_K": 2.2, "conductivity_in_100_nm_grains_W_per_m_K": 1.7, "conductivity_by_axis_within_one_100_nm_grain_W_per_m_K": {"a": 2.3, "b": 2.2, "c": 0.94}, "frequency_below_which_heat_is_carried_in_100_nm_grains_cm-1": {"50%": 44, "90%": 108}, "percent_of_heat_by_the_lowest_three_branches_in_100_nm_grains": 68, "lattice_thermal_diffusivity_mm2_per_s": 1.5, "isochoric_heat_capacity_MJ_per_m3_K": 1.44, "heat_carriers": {"median_free_path_nm": 17, "median_speed_km_per_s": 1.7, "median_lifetime_ps": 8.9, "percent_of_heat_capacity_that_carries_half_the_heat": 2.5}, "heat_carriers_along_the_best_direction": {"median_speed_km_per_s": 1.5, "median_lifetime_ps": 8.6, "percent_of_heat_capacity_that_carries_half_the_heat": 1.7}, "heat_carriers_along_the_worst_direction": {"median_speed_km_per_s": 1.1, "median_lifetime_ps": 13, "percent_of_heat_capacity_that_carries_half_the_heat": 0.41}, "frequency_below_which_heat_is_carried_cm-1": {"50%": 38, "90%": 100}, "percent_of_heat_by_frequency_cm-1": {"0 to 20": 22, "20 to 40": 32, "40 to 60": 20, "60 to 80": 7, "80 to 100": 10, "100 to 120": 4, "120 to 140": 2, "over 140": 4}, "percent_of_heat_by_branch": {"1": 17, "2": 25, "3": 32, "4": 1, "5": 3, "6": 2, "7 to 24": 20}, "modes_that_carry_the_most_heat": [{"branch": 3, "at": "q = (1/11, 0, −1/11)", "equivalent_wavevectors": 2, "frequency_cm-1": 18, "speed_km_per_s": 3.3, "lifetime_ps": 54, "percent_of_heat": 1.6}, {"branch": 3, "at": "q = (1/11, −1/11, 0)", "equivalent_wavevectors": 2, "frequency_cm-1": 19, "speed_km_per_s": 3.4, "lifetime_ps": 48, "percent_of_heat": 1.5}, {"branch": 3, "at": "q = (0, 1/11, 0)", "equivalent_wavevectors": 2, "frequency_cm-1": 18, "speed_km_per_s": 3.2, "lifetime_ps": 46, "percent_of_heat": 1.3}, {"branch": 3, "at": "q = (1/11, 0, 0)", "equivalent_wavevectors": 2, "frequency_cm-1": 19, "speed_km_per_s": 3.3, "lifetime_ps": 44, "percent_of_heat": 1.2}, {"branch": 3, "at": "q = (−1/11, 1/11, 1/11)", "equivalent_wavevectors": 2, "frequency_cm-1": 19, "speed_km_per_s": 3.3, "lifetime_ps": 42, "percent_of_heat": 1.1}, {"branch": 3, "at": "q = (0, 0, 1/11)", "equivalent_wavevectors": 2, "frequency_cm-1": 12, "speed_km_per_s": 2.3, "lifetime_ps": 79, "percent_of_heat": 1.0}, {"branch": 2, "at": "q = (1/11, 0, −1/11)", "equivalent_wavevectors": 2, "frequency_cm-1": 11, "speed_km_per_s": 2.1, "lifetime_ps": 70, "percent_of_heat": 0.8}, {"branch": 3, "at": "q = (0, 1/11, −1/11)", "equivalent_wavevectors": 2, "frequency_cm-1": 18, "speed_km_per_s": 3.1, "lifetime_ps": 35, "percent_of_heat": 0.8}], "heat_capacity_weighted_anharmonic_linewidth_percent_of_frequency": 2.2, "cubic_forces_at_classical_thermal_displacements_percent_of_harmonic": 20, "four_phonon_percent_of_heat_carrying_phonons_scattering": 10, "tunnelling_percent_of_conductivity": 5}, "structure": {"cell": {"a": 6.395, "b": 6.395, "c": 7.148, "alpha": 90.1, "beta": 116.46, "gamma": 118.97}, "sites": [["V", "2i", 0.1714, 0.3291, 0.0008], ["Br", "2i", 0.0097, 0.4313, 0.2367], ["Br", "2i", 0.3057, 0.08, 0.2385], ["Br", "2i", 0.3384, 0.2735, 0.7612]], "relaxed_in": "r²SCAN+U+rVV10 (U = 1 eV on V)", "starting_structure": "a calculated one from the Materials Cloud three-dimensional crystals database, as copied in the data set Massive Atomic Diversity"}, "ground_state": {"method": "r²SCAN+U+rVV10", "program": "dft", "energy_above_hull_meV_per_atom": 0, "magnetic_order": "ferromagnetic", "kind_of_order_is_decided_in_this_method": false}, "notes_on_the_results": {"notes": ["Those differ slightly, which adds to the error of any difference between the runs, and can by itself fail a check.", "The direction of the lowest principal value lies along the normal to a and b.", "The conductivity would be 12% higher without four-phonon scattering, and 5% lower in the relaxation-time approximation.", "Our own correction for the longest sound waves, which phono3py's mesh samples poorly, gives 7% of the conductivity.", "The grains' walls are taken to scatter every phonon. The conductivity in grains includes 0.11 W/(m K) of tunnelling, which was calculated again with the walls' scattering added to the modes' widths. The values by axis within one grain include tunnelling.", "Tunnelling isn't calculated again for the mean values without four-phonon scattering and with one isotope of each element, but is held at 0.11 W/(m K).", "By the fitted force constants, the lowest optical mode at Γ is 62 cm⁻¹, with 100% of its kinetic energy on Br (45% on Br1 and 44% on Br2); and the lowest mode of the waves that double the cell, at q = (0, 0, 1/2), is 21 cm⁻¹, moving the atoms mostly along a, with 81% of its kinetic energy on Br (27% on Br1 and 27% on Br2) and 19% on V. Under 40 cm⁻¹ the fit can be off by tens of cm⁻¹, and can hide a weak instability. A mode can be low because its atoms are heavy, so these shares needn't show which atom is held most loosely.", "A separate calculation of its harmonic spectrum, by frozen waves, found no imaginary mode at its own wavevectors.", "The remaining notes are on the crystal's structure and ground state.", "The crystal's relaxation began in space group R-3 with 8 atoms in the primitive cell, and didn't keep that symmetry.", "Only estimates put some other structures of this formula higher, so one may still be lower. They rest partly on a stored DFT result in the DFT code's r²SCAN+U, shifted by a fit to the scale of the DFT code's r²SCAN+U+rVV10, and partly on structures that a learned potential relaxed, and DFT didn't.", "The magnetic order is undecided, since the lowest states are too close to rank with confidence.", "The gap depends on the order: in r²SCAN+U+rVV10 and on the same k-points, another state, with opposed spins and no net moment, has a gap that is 0.31 eV wider."]}, "run_times": {"this_property": ["Drawing of randomly displaced supercells: 1 s on 4 vCPUs (AMD EPYC).", "r²SCAN+U+rVV10 single point, 176 runs (spin-polarised): from 22 s (24 atoms, 9 k-points) to 2.9 min (40 atoms, 24 k-points) on 16 vCPUs, summing to 2.9 h.", "r²SCAN+U+rVV10 single point, 6 runs (spin-polarised): from 9.8 min (32 atoms, 9 k-points) to 34 min (40 atoms, 2×2×2 k-mesh) on 16 vCPUs (AMD EPYC), summing to 2.2 h.", "PBEsol+U single point, 4 runs (8 atoms, spin-polarised): from 8 s (3×3×3 k-mesh, light settings) to 19 s (48 k-points) on 4 vCPUs (AMD EPYC), summing to 52 s.", "PBEsol+U search for the lowest filling of the orbitals, 2 runs (8 atoms, 12 k-points, spin-polarised, light settings): 6 to 21 s each on 4 vCPUs (AMD EPYC).", "PBEsol+U relaxation, 2 runs (8 atoms, spin-polarised): 17 s (180 k-points, 2 steps) and 28 s (80 k-points, 10 steps) on 16 vCPUs (AMD EPYC).", "PBEsol+U single point with band energies, 3 runs (8 atoms, 180 k-points, spin-polarised): from 13 s (bands at 32 k-points) to 24 s (bands at 340 k-points) on 16 vCPUs (AMD EPYC), summing to 54 s.", "PBEsol+U DFPT permittivity and Born charges with their ground state (8 atoms, 5×5×5 k-mesh, 6×6×6 k-mesh for the field's response in a reduced basis, 384-point k-mesh for the sum of the electric susceptibility, spin-polarised): 2.7 min on 16 vCPUs (AMD EPYC).", "phono3py and FourPhonon, phonon Boltzmann transport with three-phonon scattering and randomly sampled four-phonon processes, after a fit of force constants to given forces (8 atoms, 1,331 three-phonon q-points): 8.3 min on 16 vCPUs (AMD EPYC).", "Together these used 85 vCPU-hours."]}}